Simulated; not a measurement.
{"formula": "BaAgScSe3", "space_group": "P2_1/m", "property": "point defect", "of": {"defect": "Ba on Sc's site"}, "method": {"name": "r²SCAN+rVV10 supercell at one k-point, searched from several starting structures in PBEsol, corrected for its size, and set against HSE06's band edges", "program": "VASP 6.6.1, with our DFT code for the band edges and the permittivity, and pydefect 0.10.1 for the correction"}, "notes": ["Charges from +1 to −1 were calculated, in a supercell of 48 atoms whose images lie 10.5 Å apart. There, at one mean-value k-point, away from Γ, VASP relaxed eight defect structures with PBEsol, and then, with r²SCAN+rVV10, the best at each charge that the defect held. A relaxation stops, often at its first step in the second functional, once it is predicted to gain under 4 meV more in the first or 8 meV in the second, and that gain is counted. One that runs out of steps may have up to 50 meV left. The size correction (after Kumagai and Oba) uses a static permittivity of 13.0 to 18.9 by axis.", "Only the nearest neighbours are listed, so longer bonds may be left out.", "The remaining notes are on the crystal's structure and ground state.", "r²SCAN+rVV10 puts Cu's and Ag's filled d levels too high, so such a compound's gap is typically 0.6 to 1.1 eV too narrow, and can close."], "caution": "Some of these results are doubtful; see the notes after them.", "structure": {"cell": {"a": 8.223, "b": 4.133, "c": 9.457, "beta": 107.6}, "sites": [["Ag", "2e", 0.0871, 0.25, 0.0933], ["Ba", "2e", 0.2249, 0.25, 0.7607], ["Sc", "2e", 0.6813, 0.25, 0.6533], ["Se", "2e", 0.1038, 0.25, 0.3732], ["Se", "2e", 0.544, 0.25, 0.3568], ["Se", "2e", 0.7278, 0.25, 0.9533]], "relaxed_in": "r²SCAN+rVV10", "starting_structure": "a calculated one from the Alexandria database"}, "values": {"host_band_gap_eV": 1.41, "stable_charges": [0, -1], "transition_levels": [{"charges": "0/-1", "above_valence_band_eV": 0.03, "below_conduction_band_eV": 1.39, "kind": "shallow acceptor"}], "formation_energy_with_fermi_level_at_valence_band_top_eV": {"0": 1.96, "-1": 1.99}, "formation_energy_with_fermi_level_in_mid_gap_eV": 1.28, "growth_for_these_energies": {"favours_the_defect": "most", "chemical_potentials_from_elements_at_0_K_eV": {"Ba": -4.65, "Sc": -4.92}, "in_equilibrium_with": ["solid BaAg₂Se₂ (structure by analogy)", "solid BaSe from the Materials Project", "solid BaSe₃ from the Materials Project"]}, "opposite_growth": {"chemical_potentials_from_elements_at_0_K_eV": {"Ba": -4.52, "Sc": -4.49}, "in_equilibrium_with": ["elemental Ag", "solid BaSc₂Se₄ (structure by analogy)", "solid Ag₂Se from the Materials Project"], "adds_to_formation_energy_eV": 0.3}}, "ground_state": {"method": "r²SCAN+rVV10", "program": "our DFT code", "energy_above_hull_meV_per_atom": 0, "magnetic_order": "none"}, "notes_on_the_results": {"notes": ["Aligned by the mean electrostatic potential, HSE06's valence-band top lies 0.29 eV below r²SCAN+rVV10's, and its conduction-band bottom 0.25 eV above r²SCAN+rVV10's, whose gap is 0.87 eV with the supercell's settings. Unless it is said below, a deep level stays put while those edges move, so its depth changes by that edge's shift.", "The level (0/−1) is shallow: no deeper state of its hole was found by a search that began in PBEsol, and a hydrogen-like model with a calculated band mass of 0.52 free-electron masses binds it by roughly 0.027 eV.", "At a charge of −1, it has 6 Se at 3.04 to 3.10 Å and 2 Ag at 3.30 Å, where Sc had 6 Se at 2.69 to 2.78 Å and 2 Ag at 3.30 Å.", "Another form of this crystal is 4 meV per atom lower, so this one may be unstable to a distortion that this supercell can't hold."], "on_the_method": {"known_error": "This sort of defect wasn't checked systematically, but donors' levels deeper than 0.1 eV were 0.4 eV from measured ones on average, and anion vacancies' 0.6 eV; formation energies were 0.5 eV off for Schottky and Frenkel pairs, nearly all in halides, and a like calculation of neutral oxygen vacancies was 0.8 eV off."}}, "run_times": {"this_property": ["Our DFT code, r²SCAN single point, 2 runs (12 atoms): 12 s (36 k-points) and 22 s (120 k-points) on 4 vCPUs (AMD EPYC).", "Our DFT code, r²SCAN single point with band energies (12 atoms, 80 k-points, bands at 141 k-points): 20 s on 16 vCPUs (AMD EPYC).", "Our DFT code, r²SCAN single point with band energies (12 atoms, 80 k-points, bands at 21 k-points): 25 s on 4 vCPUs (AMD EPYC).", "Our DFT code, HSE06 single point with band energies (12 atoms, 48 k-points, bands at 1 k-point): 3.1 min on 16 vCPUs (AMD EPYC).", "Our DFT code, r²SCAN single point with band energies (12 atoms, 70 k-points, bands at 4 k-points): 17 s on 4 vCPUs (AMD EPYC).", "Our DFT code, r²SCAN DFPT Γ-point phonons, permittivity and Born charges with their ground state (12 atoms, 80 k-points, further k-points of its own for the field's response): 2.4 min on 16 vCPUs (AMD EPYC).", "pydefect, finite-size charge corrections, 8 runs: 2 to 3 s each on 4 vCPUs (AMD EPYC), summing to 17 s.", "Its runs, timed or not, include those on the perfect crystal, and any on an element, but not those behind its hull of competing phases."]}}